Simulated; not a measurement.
{"formula": "Cs4Ag3CuF12", "space_group": "Im-3m", "property": "magnetic ground state among collinear orders", "method": {"name": "r²SCAN", "program": "dft", "known_error": "On oxides and halides that come out as metals without a U in our tests, it told rightly whether a magnet has a net moment or is an antiferromagnet in 25 of 44, and gave moments to 32 of 38 that have no magnetic order. Its competing phases and elements may have used any of our builds. Put on one zero, their energies agreed within 0.13 meV per atom in nine of ten, but about one magnetic run in fifty ended in another state."}, "notes": ["The moments are spins alone, and a site's is that within a sphere whose radius is about 0.4 of its atom's shortest bond.", "A label such as F2 counts that element's sites, in the structure's order.", "Without a U, r²SCAN can turn an insulating oxide or halide with moments into a metal.", "r²SCAN can give a metal moments that are too large, or that the real one lacks, and can choose the wrong order."], "caution": "Some of these results are doubtful; see the notes after them.", "values": {"magnetic_order": "antiferromagnetic", "kind_of_order_is_decided_in_this_method": true, "net_moment_μB_per_formula_unit": 0.0, "site_moments_μB": {"Ag": [0.08, -0.08], "Cu": [1.12, -1.12], "F2": [0.11, -0.11]}, "list_of_orders": [{"order": "the ground state's order (spins opposed in all of the Cu–Cu pairs at 7.60 Å)", "energy_meV_per_magnetic_atom": -23}, {"order": "parallel spins", "energy_meV_per_magnetic_atom": 0}, {"order": "spins opposed in half of the Cu–Cu pairs at 7.60 Å", "energy_meV_per_magnetic_atom": 1.5}, {"order": "no moments", "energy_meV_per_magnetic_atom": 664}]}, "structure": {"cell": {"a": 8.775}, "sites": [["Cs", "8c", 0.25, 0.25, 0.25], ["Ag", "6b", 0, 0.5, 0.5], ["Cu", "2a", 0, 0, 0], ["F", "12d", 0.25, 0, 0.5], ["F", "12e", 0.2191, 0, 0]], "relaxed_in": "r²SCAN", "starting_structure": "a calculated one from the Alexandria database"}, "ground_state": {"method": "r²SCAN", "program": "dft", "energy_above_hull_meV_per_atom": 0}, "notes_on_the_results": {"notes": ["By their coarse meshes of k-points, the list's energies can be several meV off.", "Spins are opposed in all of the Cu–Cu pairs at 7.60 Å and in none at 8.78 Å. The spins form alternating (100) layers, 4.4 Å apart. With its spins parallel, the net moment is 1.81 μB per formula unit, which counts the spin outside the spheres too.", "This is the lowest state found from 18 collinear starts. The list's distances and energies, per Cu, are from rougher runs with fewer k-points, on the structure relaxed from parallel spins. With the full k-points, and relaxed only where that promised a gain, this state lies 12.5 meV per Cu below parallel spins. Relaxing this order promised next to no gain, so its structure is the one to which the parallel start relaxed."]}}